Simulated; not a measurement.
{"formula": "AgHgI", "space_group": "Pm", "property": "band gap", "method": {"name": "HSE06, without phonons or spin–orbit coupling, but for the values that name the coupling", "program": "dft", "known_error": "In our tests on 80 compounds of Cu or Ag, HSE06 missed the measured gap by 0.35 eV on average, and was usually too narrow."}, "notes": ["HSE06's band edges were sought on its k-mesh, at points where the ground state's bands lie at or near their edges, and where its own levels pointed to a narrower gap. So a place that symmetry doesn't fix is usually taken from those bands, and is only rough.", "The change that spin–orbit coupling makes to the gap is from HSE06 made self-consistent with it.", "Coordinates of k are in the reciprocal axes of the conventional cell."], "caution": "The crystal's structure or ground state is in some doubt; see the notes after the results.", "structure": {"cell": {"a": 6.247, "b": 4.18, "c": 7.252, "beta": 109.03}, "sites": [["Ag", "1a", 0, 0, 0], ["Ag", "1b", -0.3265, 0.5, 0.4244], ["Hg", "1a", 0.4801, 0, 0.616], ["Hg", "1b", 0.1795, 0.5, 0.2976], ["I", "1a", 0.6271, 0, 0.1355], ["I", "1b", 0.0633, 0.5, 0.7517]], "relaxed_in": "r²SCAN+rVV10", "starting_structure": "a calculated one from the Alexandria database"}, "values": {"band_gap_eV": 0.96, "gap_type": "indirect", "valence_top_at": "near k = (0.55, 0.04, −0.37)", "conduction_bottom_at": "near k = (0, 0.37, 0.49)", "least_direct_gap_eV": 1.07, "least_direct_gap_at": "near k = (0, 0.36, 0.5)", "band_gap_with_spin_orbit_eV": 0.8, "least_direct_gap_with_spin_orbit_eV": 0.89}, "ground_state": {"method": "r²SCAN+rVV10", "program": "dft", "energy_above_hull_meV_per_atom": 65, "band_gap_eV": 0.79, "band_gap_with_spin_orbit_eV": 0.65, "magnetic_order": "none"}, "notes_on_the_results": {"notes": ["The remaining notes are on the crystal's structure and ground state.", "The crystal's relaxation moved far from the starting structure."]}, "run_times": {"this_property": ["HSE06 single point with band energies, 2 runs (6 atoms): 24 s (24 k-points, bands at 3 k-points) and 41 s (96 k-points, bands at 7 k-points) on 16 vCPUs (Intel Xeon).", "HSE06 single point (6 atoms, 96 k-points): 32 s on 16 vCPUs (Intel Xeon).", "HSE06+SOC single point with band energies (6 atoms, 24 k-points, bands at 3 k-points): 3.4 min on 16 vCPUs (Intel Xeon).", "Together these used 81 vCPU-minutes."]}}